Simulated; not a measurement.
{"formula": "Y3In3TiS8", "space_group": "R-3m", "property": "band gap", "method": {"name": "HSE06, without phonons or spin–orbit coupling, but for the values that name the coupling", "program": "dft", "known_error": "In our tests on 27 semiconductors to which it gave under 1 eV, HSE06 missed the measured gap by 0.2 eV on average."}, "notes": ["The change that spin–orbit coupling makes to the gap is from HSE06 made self-consistent with it.", "Coordinates of k are in the reciprocal axes of the conventional cell."], "caution": "Some of these results are doubtful; see the notes after them.", "structure": {"cell": {"a": 7.699, "c": 22.014}, "sites": [["Y", "9d", 0.5, 0, 0.5], ["In", "9e", 0.5, 0, 0], ["Ti", "3b", 0, 0, 0.5], ["S", "6c", 0, 0, 0.2359], ["S", "18h", 0.1523, 0.8477, 0.5656]], "relaxed_in": "r²SCAN+rVV10", "starting_structure": "a calculated one from the Alexandria database"}, "values": {"band_gap_eV": 0.3, "gap_type": "direct", "valence_top_at": "zone-boundary point k = (0, 0, 1.5)", "conduction_bottom_at": "zone-boundary point k = (0, 0, 1.5)", "least_direct_gap_eV": 0.3, "band_gap_with_spin_orbit_eV": 0.3, "least_direct_gap_with_spin_orbit_eV": 0.3}, "ground_state": {"method": "r²SCAN+rVV10", "program": "dft", "energy_above_hull_meV_per_atom": 99, "band_gap_eV": 0.0, "magnetic_order": "none"}, "notes_on_the_results": {"notes": ["In so narrow a gap the coupling may have inverted the bands, which this calculation doesn't check.", "The remaining notes are on the crystal's structure and ground state.", "The ground state's bands, in r²SCAN+rVV10, touch or overlap only slightly, and that functional can close a real gap."]}, "run_times": {"this_property": ["HSE06 single point with band energies, 6 runs (15 atoms): from 18 s (25 k-points, bands at 3 k-points) to 35 s (50 k-points, bands at 3 k-points) on 16 vCPUs (AMD EPYC), summing to 2.9 min.", "HSE06 single point, 2 runs (15 atoms): 14 s (25 k-points) and 23 s (50 k-points) on 16 vCPUs (AMD EPYC).", "r²SCAN+SOC single point with band energies (15 atoms, 50 k-points, with a search for the band edges over many further k-points): 36 s on 16 vCPUs (AMD EPYC).", "HSE06+SOC single point with band energies, 3 runs (15 atoms, 25 k-points): from 97 s (bands at 2 k-points) to 2.2 min (bands at 3 k-points) on 32 vCPUs (AMD EPYC), summing to 5.8 min.", "r²SCAN single point, 2 runs (15 atoms): 6 s (25 k-points) and 11 s (100 k-points) on 4 vCPUs (AMD EPYC).", "r²SCAN single point (15 atoms, 245 k-points): 7 s on 16 vCPUs (AMD EPYC).", "r²SCAN single point with band energies, 2 runs (15 atoms, 4×4×4 k-mesh): 7 s (bands at 62 k-points) and 17 s (bands at 250 k-points) on 16 vCPUs (AMD EPYC).", "r²SCAN single point with band energies, 2 runs (15 atoms, 4×4×4 k-mesh): 14 s (bands at 12 k-points) and 18 s (bands at 22 k-points) on 4 vCPUs (AMD EPYC).", "Together these used 4.4 vCPU-hours."]}}